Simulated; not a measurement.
{"formula": "FeZnGe", "space_group": "Pmmm", "property": "altermagnetism and spin splitting", "method": {"name": "r²SCAN", "program": "dft", "known_error": "Its classing of a given order agreed with a second analysis for all 137 antiferromagnets in our tests, so it is as sure as the calculated order and structure."}, "notes": ["The remaining notes are on the crystal's structure and ground state.", "r²SCAN puts the magnetic metals Cr, Fe and Co too low in energy beside many of their compounds, so one that has been made can seem unstable, most of all where that element is among its competing phases.", "r²SCAN can give a metal moments that are too large, or that the real one lacks, and can choose the wrong order."], "structure": {"cell": {"a": 2.701, "b": 3.964, "c": 4.342}, "sites": [["Fe", "1a", 0, 0, 0], ["Zn", "1d", 0.5, 0, 0.5], ["Ge", "1f", 0.5, 0.5, 0]], "relaxed_in": "r²SCAN", "starting_structure": "a calculated one from the Alexandria database"}, "values": {"is_altermagnet": false, "largest_spin_moment_within_a_sphere_μB": 2.31}, "ground_state": {"method": "r²SCAN", "program": "dft", "energy_above_hull_meV_per_atom": 102, "magnetic_order": "antiferromagnetic"}, "notes_on_the_results": {"notes": ["In the calculated order, spins are opposed in all of the Fe–Fe pairs at 2.70 Å. The real crystal's pattern can be another.", "It isn't an altermagnet, since a translation takes one spin's atoms to the other's, which makes the two spins' bands the same at every k-point. None of the orders that were searched is one."]}}